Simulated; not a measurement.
{"formula": "Pt6CuIn", "space_group": "P4/mmm", "property": "relaxed structure and formation energy", "method": {"name": "r²SCAN", "program": "our DFT code", "known_error": "On alloys and other crystals with few anions or none in our tests, it missed measured formation enthalpies by 0.05 eV per atom and volumes by 1.5% on average. Its competing phases and elements may have used any of our builds. Put on one zero, their energies agreed within 0.13 meV per atom in nine of ten, but about one magnetic run in fifty ended in another state."}, "notes": ["A learned potential took the relaxation's first steps, and DFT finished it. No distortion of lower symmetry was looked for, except any that an order of spins or orbitals brings, so the crystal may be unstable against one.", "The values with spin–orbit coupling rest on a further run, with no atom moved. All the others leave it out. In our tests on six compounds, our DFT code and VASP differed by 0.01 eV per atom on average in the coupling's effect on the formation energy.", "The hull is built from a list of measured and predicted phases of these elements, in the same method. Most of those were relaxed by a learned potential and then loosely by DFT, which in a few left the potential's cell as it was.", "In our tests the cohesive energies of 22 transition metals missed by 0.4 eV per atom on average, and a compound carries its elements' errors in proportion.", "The states at the Fermi level are averaged over about 0.1 eV.", "A label such as Pt1 counts that element's sites, in the structure's order.", "The formation energy is relative to fcc Pt, fcc Cu and tetragonal In.", "Our list of phases has no other structure of this formula, so none was compared."], "structure": {"cell": {"a": 3.947, "c": 7.863}, "sites": [["Pt", "1a", 0, 0, 0], ["Pt", "1b", 0, 0, 0.5], ["Pt", "4i", 0, 0.5, 0.2394], ["Cu", "1c", 0.5, 0.5, 0], ["In", "1d", 0.5, 0.5, 0.5]], "relaxed_in": "r²SCAN", "before_relaxation": {"source": "a calculated one from the Alexandria database", "space_group": "P4/mmm", "cell": {"a": 3.996, "c": 7.896}, "sites": [["Pt", "1a", 0, 0, 0], ["Pt", "1b", 0, 0, 0.5], ["Pt", "4i", 0, 0.5, 0.239], ["Cu", "1c", 0.5, 0.5, 0], ["In", "1d", 0.5, 0.5, 0.5]]}}, "values": {"formation_energy_eV_per_atom": -0.261, "energy_above_hull_meV_per_atom": 27, "cohesive_energy_eV_per_atom": 5.31, "band_gap_eV": 0.0, "states_at_fermi_level_per_eV_per_atom": 0.98, "unenhanced_sommerfeld_coefficient_mJ_per_K2_per_mol_of_atoms": 2.32, "density_g_per_cm3": 18.28, "volume_Å3_per_atom": 15.32, "magnetic_order": "none", "formation_energy_with_spin_orbit_eV_per_atom": -0.236, "band_gap_with_spin_orbit_eV": 0.0, "states_at_fermi_level_with_spin_orbit_per_eV_per_atom": 0.91, "dimensions_of_bonding": 3, "is_polar": false, "nearest_neighbours_Å": {"Pt–Cu": 2.73, "Pt–Pt": 2.73, "Pt–In": 2.79}, "neighbours": {"Pt1": "8 Pt at 2.73 Å and 4 Cu at 2.79 Å [cuboctahedron]", "Pt2": "4 In at 2.79 Å and 8 Pt at 2.84 Å [cuboctahedron]", "Pt3": "8 Pt (2 at 2.73, 4 at 2.79 and 2 at 2.84 Å), 2 Cu at 2.73 Å and 2 In at 2.84 Å [cuboctahedron]", "Cu": "12 Pt (8 at 2.73 and 4 at 2.79 Å) [cuboctahedron]", "In": "12 Pt (4 at 2.79 and 8 at 2.84 Å) [cuboctahedron]"}, "shortest_distances_of_other_pairs_Å": {"Cu–In": 3.93, "Cu–Cu": 3.95, "In–In": 3.95}, "lowest_mixture_of_other_formulas": [{"formula": "Pt3Cu", "space_group": "Cmmm", "share_of_atoms": 0.5, "formation_energy_eV_per_atom": -0.141, "structure_is_from": "Alexandria"}, {"formula": "Pt3In", "space_group": "Pm-3m", "share_of_atoms": 0.5, "formation_energy_eV_per_atom": -0.433, "structure_is_from": "the Materials Project"}], "energy_above_that_mixture_meV_per_atom": 27}, "notes_on_the_results": {"notes": ["The relaxed crystal is itself among the listed phases, one from Alexandria.", "No lower state came from starting with parallel or opposed spins."]}, "run_times": {"relaxation_and_ground_state": ["The learned potential PET-MAD, first guess at the structure, which DFT may not use (8 atoms): 10 s on 4 vCPUs (Intel Xeon).", "Our DFT code, r²SCAN single point, 17 runs: from 7 s (8 atoms, 294 k-points, light settings) to 33 s (16 atoms, 196 k-points, spin-polarised, light settings) on 4 vCPUs (AMD EPYC), summing to 4.7 min.", "Our DFT code, r²SCAN relaxation (8 atoms, 294 k-points, 5 steps): 15 s on 4 vCPUs (AMD EPYC).", "Our DFT code, r²SCAN relaxation (8 atoms, 810 k-points, 5 steps): 10 s on 16 vCPUs (Intel Xeon).", "Our DFT code, r²SCAN single point with band energies (8 atoms, 384 k-points, bands at 186 k-points): 20 s on 4 vCPUs (AMD EPYC).", "Our DFT code, r²SCAN single point with density of states (8 atoms, 144 k-points, 1,152-point k-mesh for the density of states): 19 s on 4 vCPUs (AMD EPYC).", "Our DFT code, r²SCAN+SOC single point with density of states (8 atoms, 144 k-points, 1,152-point k-mesh for the density of states): 16 s on 16 vCPUs (AMD EPYC).", "Together these used 30 vCPU-minutes."]}}